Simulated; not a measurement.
{"formula": "LaNiSn", "space_group": "C2/m", "property": "Mössbauer parameters", "of": {"nucleus": "119Sn"}, "method": {"name": "r²SCAN", "program": "dft", "known_error": "In our tests its isomer shifts missed 27 measured ones by 0.12 mm/s on average, and its splittings were typically a quarter off, and too large for tin(II)."}, "notes": ["The parameters are for atoms at rest. Velocities are for the γ ray of 23.87 keV. The splitting has the sign of eQVzz, for the excited level's tabulated quadrupole moment Q of −132 mb (Stone, IAEA, INDC(NDS)-0833, 2021).", "The isomer shift is against CaSnO₃ or SnO₂, from the density at the nucleus by a straight line that is fitted to the measured shifts of 27 sites. How well it ranks similar crystals hasn't been tested.", "Spin–orbit coupling is left out, which can move the gradients at and beside Sn. In our tests it moved some heavy elements' by next to nothing, and Bi's in Bi₂Se₃ by over half."], "caution": "The crystal's structure or ground state is in some doubt; see the notes after the results.", "values": {"sites": {"Sn": {"isomer_shift_mm_per_s": 1.79, "quadrupole_splitting_mm_per_s": -1.14, "Vzz_1e21_V_per_m2": 13.3, "asymmetry": 0.43, "Vzz_axis": "at 75° to its shortest bond (to Ni)"}}}, "structure": {"cell": {"a": 11.869, "b": 4.363, "c": 5.433, "beta": 94.25}, "sites": [["La", "4i", 0.1183, 0, 0.3122], ["Ni", "4i", 0.2159, 0, 0.8771], ["Sn", "4i", 0.3959, 0, 0.1901]], "relaxed_in": "r²SCAN", "starting_structure": "a calculated one from the Alexandria database"}, "ground_state": {"method": "r²SCAN", "program": "dft", "energy_above_hull_meV_per_atom": 14, "magnetic_order": "none"}, "notes_on_the_results": {"notes": ["By Löwdin's projections, Sn's valence shell holds 1.40 s and 3.03 p electrons, of which the p orbital along the axis of Vzz holds 0.94 electrons, and the two across it 1.05 each on average. These counts move charge from anions to cations, so they compare only between sites with like neighbours, and to about 0.03 electron. In our tests an imbalance of under 0.2 electron followed the gradient poorly. In a few test crystals an s electron was worth about +3.6 mm/s of shift, and a p electron −0.4.", "The remaining notes are on the crystal's structure and ground state.", "Another structure of this formula, one from the Materials Project in space group Pnma, lies 12 meV per atom below the crystal."]}, "run_times": {"this_property": ["r²SCAN single point with electric field gradients, 2 runs (6 atoms): 15 s (1,440 k-points) and 43 s (2,940 k-points) on 16 vCPUs.", "r²SCAN single point (6 atoms, 720 k-points): 43 s on 4 vCPUs (AMD EPYC).", "Together these used 18 vCPU-minutes."]}}